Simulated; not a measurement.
{"formula": "RbNiInCl6", "space_group": "P312", "property": "refractive index and optical absorption", "method": {"name": "r²SCAN+U+rVV10 by independent particles, moved to HSE06's gap, without excitons, local fields, phonons or spin–orbit coupling", "program": "dft", "known_error": "We have no test on magnets, and in our tests on 54 other crystals with direct gaps over 1.2 eV, it missed the refractive index measured below the gap by 3% on average."}, "notes": ["In a magnet one shift for all transitions is crude, and those within an ion's own shell, which colour many such crystals, are missing.", "Spin–orbit coupling, which is left out, may change the gap and this spectrum.", "The onsets share the error of HSE06's gap. In our tests on 44 magnetic insulators of 3d metals, HSE06 missed the measured gap, mostly an edge of absorption, by 0.7 eV on average, and was usually too wide.", "Coordinates of k are in the reciprocal axes of the conventional cell.", "The remaining notes are on the crystal's structure and ground state.", "In our tests on five chlorides and bromides, the gap in r²SCAN with a U was up to 1.5 eV too narrow.", "r²SCAN+U+rVV10 can choose the wrong magnetic order, or give one to a crystal that really has none."], "caution": "The crystal's structure or ground state is in some doubt; see the notes after the results.", "values": {"refractive_index_at_long_wavelengths": 1.7, "electronic_permittivity": 2.9, "refractive_index_at_589_nm": 1.73, "refractive_index_at_589_nm_by_polarisation": {"across c": 1.74, "along c": 1.71}, "birefringence_at_long_wavelengths": 0.021, "birefringence_at_589_nm": 0.024, "abbe_number": 38, "onset_of_direct_absorption_at_1_per_μm_eV": 5.0, "onset_above_band_gap_eV": 0.35, "onset_of_direct_absorption_at_10_per_μm_eV": 5.06, "direct_absorption_at_589_nm_per_μm": 0, "efficiency_of_an_ideal_solar_cell_0.5_μm_thick_by_direct_absorption_percent": 0.0}, "structure": {"cell": {"a": 6.369, "c": 7.298}, "sites": [["Rb", "1a", 0, 0, 0], ["Ni", "1d", "1/3", "2/3", 0.5], ["In", "1f", "2/3", "1/3", 0.5], ["Cl", "6l", 0.0128, 0.3717, 0.6928]], "relaxed_in": "r²SCAN+U+rVV10 (U = 2.4 eV on Ni)", "starting_structure": "a calculated one from the Alexandria database"}, "ground_state": {"method": "r²SCAN+U+rVV10", "program": "dft", "energy_above_hull_meV_per_atom": 25, "magnetic_order": "ferromagnetic", "kind_of_order_is_decided_in_this_method": false}, "notes_on_the_results": {"notes": ["Every transition is moved up by 1.09 eV, which makes the least direct gap 5.00 eV, as in HSE06. The band gap in HSE06 is 4.65 eV, and without a phonon or the flip of a spin nothing is absorbed between the two.", "The transition across r²SCAN+U+rVV10's least direct gap, at a point near k = (0.6, −0.19, 0.11), is weak: its Kane energy 2|p|²/m is 0.05 eV, as a mean over polarisations (0.04 across c and 0.06 along c). The first transition at that point whose mean Kane energy is 1 eV or more lies 2.08 eV higher. But absorption is strong just above that gap, so the transition across the least direct gap doesn't describe the edge.", "Up to 12 eV, the mean ε₂, smoothed by 0.1 eV, has peaks of 0.73 at 5.1 eV, 1.7 at 6.1 eV, 2.2 at 7.0 eV and 4.1 at 10.1 eV.", "The remaining notes are on the crystal's structure and ground state.", "The magnetic order is undecided, since the lowest states are too close to rank with confidence.", "The gap depends on the order: in r²SCAN+U+rVV10 and on the same k-points, another state, with opposed spins and no net moment, has a gap that is 0.06 eV wider."]}, "run_times": {"this_property": ["HSE06 single point with band energies (9 atoms, 3×3×3 k-mesh, bands at 6 k-points, spin-polarised): 76 s on 16 vCPUs (Intel Xeon).", "r²SCAN+U+rVV10 single point with independent-particle optics (9 atoms, 180 k-points, 93 bands, k·p interpolation between the k-points, spin-polarised): 2.7 min on 4 vCPUs (Intel Xeon).", "r²SCAN+U+rVV10 single point with independent-particle optics (9 atoms, 180 k-points, 1 k-point for the optics, 28 empty bands, spin-polarised): 31 s on 16 vCPUs (Intel Xeon).", "Together these used 39 vCPU-minutes."]}}